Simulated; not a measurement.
{"film": "amorphous In–Ga oxide (In:Ga = 1:5)", "defect": "one added F", "series": "Added F atoms in amorphous In–Ga oxide (In:Ga = 1:5), from site to site", "method": "Plane-wave PAW DFT in our DFT code, at the one k-point (¼, ¼, ¼) and at the film's own fixed lattice. r²SCAN found the structures, with the middle of a smooth cutoff at 330 eV in the searches and then at 540 eV. HSE06, DD-PBE0 and HISS are single points at those structures, at 510 eV. DD-PBE0 has 1/ε∞ = 0.298 of exact exchange, by the film's calculated ε∞, and HISS is a double range-separated hybrid. An even number of electrons was relaxed without spin, and then tested for a lower magnetic state in r²SCAN, but not in the hybrids. \"HSE06, relaxed\" is no single point, but has each structure converged again in HSE06. At each charge DFT relaxed starting structures about the site. Where a first round of those gave a form of the wanted sort, with an even number of electrons, a learned potential proposed more. The lowest form of that sort was taken, which needn't be the lowest in the cell. Where hops were searched, it then settled, step by step, into any lower minimum that it reaches with its charge kept, either over less than 0.2 eV or, if that minimum is no hop away, by a way no higher than its lowest hop. The film wasn't annealed about it. Only the ion F⁻ was searched, between the film's atoms or in the place of an O that it pushes out. The first starts lay within about 3.5 Å of the chosen O, and were followed wherever they relaxed to. A formation energy has the Fermi level at the same method's conduction edge, counts F from ½F₂ at rest, and has Kumagai and Oba's correction for a charge's images. The edges are from a 2×2×2 mesh through Γ. Electrons that spread over more than a quarter of the atoms are the band's, and give no value. Atoms' charges and spins, lengths and harmonic wavenumbers are r²SCAN's, the last with all but the defect's own atoms held. A free energy adds the ideal gases, those atoms' modes and an O₂'s spin states, less the chosen O's three modes for each O of the film that those atoms include or replace, and no other change in the film's vibrations or edges. To see whether the glass itself had relaxed, each of r²SCAN's forms was undone and relaxed, which can miss a gain. A form one hop away wasn't, and may include one. It's the end of a hop that was recorded, and others may end lower. In, Ga and Zn count as bonded to O, F or N within 2.65, 2.35 and 2.5 Å, and to Cl within 0.35 more. Two anions are bonded within 2.1 Å, or 2.3 with Cl. A metal's count of O leaves out an added O₂. Its bond to O is broken or made if it passes that length by 0.15 Å on both sides. Coordinates are in Å from the middle of the defect's anions, or from the O that has most of a lone hole, as are a form's distances to the chosen site and to other forms. The film's change leaves out any atom that is added or taken out, with its bonds.", "film's_making": "The film is modelled by 8 cubic, periodic and stoichiometric cells of 180 atoms, with no surface and no hydrogen of their own. A learned potential cooled each from a melt, at 10 K/ps from 1,900 to 700 K, at no pressure. r²SCAN relaxed the cells to zero pressure, though a cube keeps a shear stress of about 1 GPa, and aged them: it put a vacancy (neutral, and +2) or a proton at each O, or a hydride beside each metal atom, relaxed, undid that and relaxed again, and kept any form that was over 0.04 eV lower with no O–O or metal–metal bond. A wider search can still find lower ones. A sputtered or ALD film isn't made so, and its structure may differ.", "known_errors": "At 30 sites of ten such defects in three compositions, r²SCAN's search was repeated with up to twice the starts and other random shakes. Of their 55 forms, 51 kept their energy within 0.05 eV. The other four differed by 0.3 to 0.5 eV (20 to 35% of r²SCAN's mean gap), two each way, so a search can miss a lower form. In cells four times as large, relaxed again in r²SCAN at the lower cutoff and with no new search, 55 formation energies moved by 0.13 eV, and 39 levels by 0.12 (root mean squares; both about 9% of that gap). Those of charged added O, of two holes and of two trapped electrons moved by up to 0.5. At the same structures, 16 r²SCAN levels differed in VASP by 0.04 eV, and 47 formation energies by 0.08 (root mean squares; 3 and 6% of that gap).", "lab_check": "No energy or level of this defect in an amorphous film was compared with a measurement, so those and their trends with composition are unchecked. In crystals, the enthalpies of making ZnF₂ and GaF₃ from their metals' oxides and F₂, with O₂ given off, were compared with measured ones, at 298 K and with r²SCAN's harmonic modes. HSE06's were 2.5% off (0.05 eV for each F; a root mean square), within our bar of 0.2 eV, r²SCAN's and DD-PBE0's 3%, and HISS's 6%. HSE06's gap of amorphous InGaZnO₄ is 21% under measured ones, and DD-PBE0's and HISS's are 8 to 9% over.", "cell": {"atoms": "In12 Ga60 O108", "side_Å": 12.96, "film's_density_g/cm³": 5.5}, "site": "cell 5, site 147, an O that was chosen at random, apart from its cell's others", "cell's_gap_eV": {"r²SCAN": 2.15, "HSE06": 3.26, "DD-PBE0": 4.45, "HISS": 4.27, "HSE06, relaxed": 3.32}, "calculated_static_permittivity_in_the_correction": 11.8, "charges": [{"charge": "−1", "starting_structures": "45", "it_is": "a fluoride ion", "its_anions": [{"atom": "F", "its_metals_(and_how_many_O_each_has)": "Ga at 1.86 Å (4 O), Ga at 2.16 Å (4 O)", "Bader_charge_e": -0.8}], "from_the_chosen_site_Å": 5.8, "film's_change": {"furthest_move": "O by 0.66 Å", "move_over_0.5_Å": "2 O and 1 Ga", "bonds_broken": "1 Ga–O", "bonds_made": "1 Ga–O"}, "atoms_within_3.5_Å_xyz": "F 0.00 0.00 0.00; Ga -1.73 0.43 -0.54; Ga 1.78 1.08 0.57; O 2.46 -0.33 -0.48; O 1.18 0.58 2.22; O -2.23 0.50 1.22; O -1.01 1.59 -1.80; O 0.20 -1.07 -2.37; Ga 1.48 -1.88 -1.30; Ga 0.46 0.77 -2.65; O 0.68 2.74 0.59; O 0.74 -2.87 0.04; In -0.78 0.85 2.78; O 1.61 2.07 -1.75; O -2.82 -0.74 -1.43", "its_own_atoms'_wavenumbers_cm⁻¹": [485, 276, 197], "formation_energy_eV": {"r²SCAN": -3.17, "HSE06": -3.16, "DD-PBE0": -3.72, "HISS": -3.78}, "of_which_the_images'_correction_in_r²SCAN_eV": 0.12, "to_add_for_a_free_energy_eV": {"against": "1 bar of F₂", "100 °C": 0.33}}], "notes": ["At charge −1, relaxing in HSE06 led to another structure, with a move of 0.7 Å, so that has no value."], "note_on_the_runs": "A run of rough relaxations has up to four, with the time of all and the steps of the longest.", "run_times": ["rough r²SCAN relaxations of a search, in our DFT code, 13 runs (180 to 181 atoms): 206 to 2,088 s each on 4 vCPUs (AMD EPYC, Intel Xeon).", "relaxations with a learned potential, and not DFT (181 atoms): 9 s on one shared H100.", "r²SCAN relaxation and single point, in our DFT code, 2 runs (180 to 181 atoms): 201 to 352 s each on 8 vCPUs (AMD EPYC, Intel Xeon).", "single points in HSE06, DD-PBE0, HISS, with the search for lower states, in our DFT code, 2 runs (180 to 181 atoms): 40 to 43 s each on one H100.", "HSE06 relaxation and single point, in our DFT code, 2 runs (180 to 181 atoms): 22 to 25 s each on one H100.", "r²SCAN force constants by finite differences, in our DFT code, 2 runs (180 to 181 atoms): 601 to 602 s each on 8 vCPUs (Intel Xeon).", "the molecule F₂ in each method, with its modes, in our DFT code (2 atoms): 280 s on 8 vCPUs (Intel Xeon).", "rough r²SCAN relaxations of a search, in our DFT code (180 atoms): 43 s on 8 vCPUs (AMD EPYC).", "single points in r²SCAN, HSE06, DD-PBE0, HISS, with the search for lower states, in our DFT code (180 atoms): 133 s on one H100.", "single points in HSE06, with the search for lower states, in our DFT code (180 atoms): 40 s on one H100."]}